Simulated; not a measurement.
{"formula": "Bi12SiO20", "space_group": "I23", "property": "the elastic constants, and the bulk, shear and Young's moduli", "method": {"name": "small strains, starting from the crystal as relaxed in vdW-DF3-opt2", "program": "VASP 6.6.1", "run_in": "vdW-DF3-opt2", "as_run": ["VASP strained the relaxed crystal, in vdW-DF3-opt2."], "in_general": "The cell is strained slightly along each independent direction, its atoms are relaxed, and the elastic constants are read from the stresses, in the ground state's own method and magnetic order. The moduli are Hill's means for a dense polycrystal at 0 K. They say how a perfect crystal gives at first, and nothing of when it yields or breaks. Our DFT code, VASP or ABINIT gives the forces and stresses, and our own scripts fit the constants to them. Outside our DFT code they also relax the atoms, and they correct VASP's stress for its cutoff."}, "notes": ["VASP strained the relaxed crystal, in vdW-DF3-opt2."], "values": {"bulk_modulus_in_GPa": 63, "shear_modulus_in_GPa": 34, "Young's_modulus_in_GPa": 87}, "structure": {"cell": {"a": 10.124}, "sites": [["Bi", "24f", 0.0141, 0.1756, 0.3182], ["Si", "2a", 0, 0, 0], ["O", "8c", 0.1981, 0.1981, 0.1981], ["O", "8c", 0.4052, 0.4052, 0.4052], ["O", "24f", 0.0128, 0.3678, 0.7566]], "relaxed_in": "vdW-DF3-opt2", "starting_structure": "a measured one from the Crystallography Open Database"}, "notes_on_the_results": {"notes": ["Elastic constants in GPa (atoms relaxed under strains of about 1%): C₁₁ = 128, C₁₂ = 30.2, C₄₄ = 26.6.", "A polycrystal, by Hill's mean: bulk modulus 62.9 GPa, shear modulus 34.1 GPa, Young's modulus 86.6 GPa, Poisson's ratio 0.27."]}, "run_times": {"this_calculation": ["The learned potential PET-OMat, finite-difference Hessian to precondition DFT's relaxation, 3 runs (33 atoms): 5 to 15 s each on 4 vCPUs (AMD EPYC), summing to 34 s.", "VASP, vdW-DF3-opt2 relaxation in a fixed cell for the elastic constants, 3 runs (33 atoms, 32 k-points): from 4.3 min (2 steps) to 20 min (6 steps) on 32 vCPUs, summing to 37 min.", "Together these used 20 vCPU-hours."]}}